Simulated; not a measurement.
{"formula": "V8C3N2", "space_group": "C2/m", "property": "relaxed structure and formation energy", "method": {"name": "r²SCAN", "program": "dft", "known_error": "On alloys and other crystals with few anions or none in our tests, it missed measured formation enthalpies by 0.05 eV per atom and volumes by 1.5% on average. Its competing phases and elements may have used any of our builds. Put on one zero, their energies agreed within 0.13 meV per atom in nine of ten, but about one magnetic run in fifty ended in another state."}, "notes": ["A learned potential took the relaxation's first steps, and DFT finished it. No distortion of lower symmetry was looked for, except any that an order of spins or orbitals brings, so the crystal may be unstable against one.", "The hull is built from a list of measured and predicted phases of these elements, in the same method. Most of those were relaxed by a learned potential and then loosely by DFT, which in a few left the potential's cell as it was.", "In our tests the cohesive energies of 22 transition metals missed by 0.4 eV per atom on average, and a compound carries its elements' errors in proportion.", "The states at the Fermi level are averaged over about 0.1 eV.", "A label such as V1 counts that element's sites, in the structure's order.", "The formation energy is relative to bcc V, graphite and N₂ molecules.", "Our list of phases has no other structure of this formula, so none was compared."], "structure": {"cell": {"a": 9.946, "b": 5.733, "c": 4.96, "beta": 110.19}, "sites": [["V", "4i", 0.1244, 0, 0.751], ["V", "4i", 0.374, 0, 0.2607], ["V", "8j", 0.1246, 0.2448, 0.2582], ["C", "2a", 0, 0, 0], ["C", "4h", 0, 0.251, 0.5], ["N", "4i", 0.2509, 0, 0.5007]], "relaxed_in": "r²SCAN", "before_relaxation": {"source": "a calculated one from the Alexandria database", "space_group": "C2/m", "cell": {"a": 10.017, "b": 5.769, "c": 4.982, "beta": 110.11}, "sites": [["V", "4i", 0.1236, 0, 0.7505], ["V", "4i", 0.3744, 0, 0.2607], ["V", "8j", 0.1249, 0.2445, 0.2585], ["C", "2a", 0, 0, 0], ["C", "4h", 0, 0.2512, 0.5], ["N", "4i", 0.2513, 0, 0.5018]]}}, "values": {"formation_energy_eV_per_atom": -0.768, "energy_above_hull_meV_per_atom": 85, "cohesive_energy_eV_per_atom": 6.14, "band_gap_eV": 0.0, "states_at_fermi_level_per_eV_per_atom": 0.66, "unenhanced_sommerfeld_coefficient_mJ_per_K2_per_mol_of_atoms": 1.55, "density_g_per_cm3": 5.9, "volume_Å3_per_atom": 10.21, "magnetic_order": "none", "dimensions_of_bonding": 3, "is_polar": false, "nearest_neighbours_Å": {"V–N": 1.98, "V–C": 2.0}, "neighbours": {"V1": "3 C (2 at 2.02 and 1 at 2.03 Å), 1 N at 2.05 Å and 12 V at 2.82 to 2.91 Å", "V2": "1 N at 1.98 Å, 2 C at 2.00 Å and 12 V at 2.79 to 2.96 Å", "V3": "2 N at 1.99 and 2.02 Å, 2 C at 2.00 and 2.01 Å and 12 V at 2.79 to 2.96 Å", "C1": "6 V (4 at 2.01 and 2 at 2.03 Å)", "C2": "6 V (4 at 2.00 and 2 at 2.02 Å)", "N": "6 V at 1.98 to 2.05 Å"}, "lowest_mixture_of_other_formulas": [{"formula": "V6C5", "space_group": "P3_112", "share_of_atoms": 0.423, "formation_energy_eV_per_atom": -0.662, "structure_is_from": "the Materials Project"}, {"formula": "V2N", "space_group": "P-31m", "share_of_atoms": 0.346, "formation_energy_eV_per_atom": -1.094, "structure_is_from": "the Materials Project"}, {"formula": "V4CN", "space_group": "P2_1/c", "share_of_atoms": 0.231, "formation_energy_eV_per_atom": -0.842, "structure_is_by_analogy": true}], "energy_above_that_mixture_meV_per_atom": 85}, "notes_on_the_results": {"notes": ["Through its 3 C and 1 N, V1 shares edges with 5 V, and corners with 10 V (V–C/N–V 91 to 180°). Through its 2 C and 1 N, V2 shares edges with 3 V, and corners with 9 V (V–N/C–V 91 to 180°). Through its 2 C and 2 N, V3 shares edges with 5 V, and corners with 10 V (V–N/C–V 91 to 180°).", "No lower state came from starting with parallel or opposed spins."]}, "run_times": {"relaxation_and_ground_state": ["The learned potential PET-OMat, first guess at the structure, which DFT may not use (13 atoms): 13 s on 4 vCPUs (AMD EPYC).", "r²SCAN single point, 2 runs (13 atoms): 17 s (72 k-points, spin-polarised) and 18 s (216 k-points, light settings) on 4 vCPUs.", "r²SCAN single point, 16 runs: from 6 s (13 atoms, 216 k-points, spin-polarised, light settings) to 21 s (26 atoms, 108 k-points, spin-polarised, light settings) on 16 vCPUs, summing to 3.1 min.", "r²SCAN relaxation (13 atoms, 320 k-points, 6 steps): 11 s on 16 vCPUs (AMD EPYC).", "r²SCAN single point with band energies (13 atoms, 384 k-points, bands at 453 k-points): 14 s on 16 vCPUs (AMD EPYC).", "Together these used 60 vCPU-minutes."]}}